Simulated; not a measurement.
{"formula": "Tl3AsS4", "space_group": "Pnma", "property": "an insulator's quasiparticle gap, as photoemission measures it", "method": {"name": "G₀W₀, starting from the crystal as relaxed in r²SCAN+rVV10", "program": "dft", "settings": {"start": "HSE06"}, "as_run": ["G₀W₀ from HSE06, by the DFT code, on the structure that r²SCAN+rVV10 relaxed in the DFT code, with the screening's full dependence on frequency and without spin–orbit coupling or phonons."], "by_quantity": ["band gap, least direct gap: G₀W₀ from HSE06"], "in_general": "One step of many-body perturbation theory corrects a starting functional's band edges for screened exchange and correlation. Excitons, phonons and spin–orbit coupling, which usually lower absorption edges, are left out. Started from r²SCAN it averaged 0.1 eV above 24 simple solids' measured gaps, and started from HSE06 0.3, scattering by 0.2. From r²SCAN, shallow filled d levels left gaps too narrow, by 1.4 eV in CuCl and 0.5 in ZnO, probably partly because our basis is incomplete. The DFT code calculates the quasiparticle levels. Our own scripts extrapolate them in plane waves and k-points, interpolate the corrections onto the crystal's denser bands, and for heavy atoms may estimate spin–orbit coupling from its effect in r²SCAN."}, "notes": ["G₀W₀ from HSE06, by the DFT code, on the structure that r²SCAN+rVV10 relaxed in the DFT code, with the screening's full dependence on frequency and without spin–orbit coupling or phonons."], "caution": "Some of these results are doubtful; see the notes after them.", "values": {"band_gap_by_G₀W₀_from_HSE06_in_eV": 2.75, "least_direct_gap_by_G₀W₀_from_HSE06_in_eV": 2.78, "excess_of_the_least_direct_gap_over_the_band_gap_by_G₀W₀_from_HSE06_in_eV": 0.04}, "structure": {"cell": {"a": 8.889, "b": 10.781, "c": 9.083}, "sites": [["Tl", "4c", 0.1121, 0.25, 0.1098], ["Tl", "8d", 0.0633, 0.5485, 0.3045], ["As", "4c", 0.2187, 0.25, 0.5271], ["S", "4c", 0.1936, 0.25, 0.7674], ["S", "4c", 0.494, 0.25, 0.0674], ["S", "8d", 0.1565, 0.5854, 0.9644]], "relaxed_in": "r²SCAN+rVV10", "starting_structure": "a measured one from the Crystallography Open Database"}, "notes_on_the_results": {"notes": ["Band gap by G₀W₀: 2.75 eV, indirect, from the zone-boundary point k = (0, 0, 0.5) to a point near k = (0, 0, 0.17). At their nearest, the two edges' k-points lie 0.23 Å⁻¹ apart. The least direct gap is 2.78 eV, at a point near k = (0, 0, 0.17). Other k-points, in another valley or along a flat band, lie so near an edge in energy that whether the gap is direct is too close to tell. Taken at face value, the valence band is 0.05 eV lower at Γ than at the zone-boundary point k = (0, 0, 0.5). Here k is in the reciprocal axes of the conventional cell.", "In HSE06, G₀W₀'s two edge states lie 2.18 eV apart. With bare exact exchange in place of HSE06's exchange and correlation they would lie 7.3 eV apart, so screening takes back 4.5 eV. The quasiparticles' weights Z are 0.78 at the top and 0.80 at the bottom.", "Convergence: 8 k-points, with the screening and the empty bands cut off at 100 eV, give an unconverged 2.68 eV. Extrapolating the mesh, from 4 and 8 points, changes that by −0.01 eV. Extrapolating the basis, by runs with harder PAW files and cutoffs of up to 260 eV on a coarser mesh, from r²SCAN, and by a remainder that is fitted to higher cutoffs in small cells, changes it by +0.07 eV. An edge lies between the mesh's points, where the correction is interpolated. The numerical error is about ±0.06 eV, mostly from the basis.", "Spin–orbit coupling narrows r²SCAN's gap by 0.09 eV."], "on_the_method": {"caveats": ["An edge lies between the mesh's points, where the correction is interpolated. The numerical error is about ±0.06 eV, mostly from the basis."], "uncertainty_of_the_calculation": {"band gap": "0.06 eV"}}}, "run_times": {"this_calculation": ["G₀W₀@HSE06 quasiparticle energies with their ground state (32 atoms, 4 k-points, 2,132 bands, 100 eV screening cutoff): 97 s on 16 vCPUs (AMD EPYC).", "G₀W₀@HSE06 quasiparticle energies with their ground state (32 atoms, 2×2×2 k-mesh, 2,132 bands, 100 eV screening cutoff): 3.3 min on 60 vCPUs (AMD EPYC).", "G₀W₀@r²SCAN quasiparticle energies with their ground state (32 atoms, 1 k-point, 2,132 bands, 100 eV screening cutoff): 51 s on 4 vCPUs (AMD EPYC).", "G₀W₀@r²SCAN quasiparticle energies with their ground state, 2 runs (32 atoms, 1 k-point): 20 s (2,331 bands, 105 eV screening cutoff) and 2.7 min (4,393 bands, 165 eV screening cutoff) on 16 vCPUs.", "G₀W₀@r²SCAN quasiparticle energies with their ground state (32 atoms, 1 k-point, 8,490 bands, 260 eV screening cutoff): 2.0 min on 60 vCPUs (AMD EPYC).", "r²SCAN single point (32 atoms, 3×3×3 k-mesh): 26 s on 4 vCPUs (AMD EPYC).", "r²SCAN single point (32 atoms, 54 k-points): 10 s on 16 vCPUs (AMD EPYC).", "r²SCAN single point with band energies, 4 runs (32 atoms, 3×3×3 k-mesh): from 7 s (bands at 3 k-points) to 34 s (bands at 49 k-points) on 16 vCPUs, summing to 1.7 min.", "r²SCAN+SOC single point with band energies (32 atoms, 3×3×3 k-mesh, with a search for the band edges over many further k-points): 48 s on 16 vCPUs (AMD EPYC).", "Together these used 7.4 vCPU-hours."]}}